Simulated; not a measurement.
{"formula": "Na2ZnB6O11", "space_group": "C2/c", "property": "surface energy and band edges", "of": {"face": "(2 0 -1)", "termination": "half a plane of B, with O at 0.16 Å beneath it as cut"}, "method": {"name": "r²SCAN on a slab, with HSE06 for the band edges that are marked so", "program": "dft", "known_error": "In our tests on ten faces, ionisation energies were on average 0.4 eV off in HSE06 and 0.8 in r²SCAN, and up to 1.1 and 1.7 too low (MgO), and seven faces' affinities 0.3 and 0.4 eV off on average, and up to 0.9 and 1.2; the surface energy is untested."}, "notes": ["The cut parts groups that share a corner in the crystal, and leaves the bridging O on only one of them. Such a face may bond again in a way that wasn't found, and lie much lower.", "The band edges are the crystal's own, and leave out the face's states in the gap.", "The cut leaves half of one plane on each side, and a face that ends in a whole plane can have very different values.", "The cut breaks 10.1 Na–O (2.45 to 2.55 Å) and 2.5 B–O (1.46 Å) bonds per nm², besides 2.5 Zn–O (2.61 Å) contacts, for the two new faces together.", "The slab is bare and stoichiometric. A learned potential (PET-OMat) chose its cut and starting positions, from which r²SCAN relaxed it, with its middle held. A reconstruction may have been missed.", "The remaining notes are on the crystal's structure and ground state.", "The gap in r²SCAN is typically 20 to 30% too narrow, by our tests."], "caution": "Some of these results are doubtful; see the notes after them.", "structure": {"cell": {"a": 10.679, "b": 7.397, "c": 11.443, "beta": 111.96}, "sites": [["Na", "8f", 0.1441, 0.0874, 0.0352], ["Zn", "4e", 0, 0.3663, 0.25], ["B", "8f", 0.0931, 0.2981, 0.5118], ["B", "8f", 0.1188, 0.2937, 0.7361], ["B", "8f", 0.2356, 0.476, 0.1517], ["O", "4e", 0, 0.6274, 0.25], ["O", "8f", 0.022, 0.2351, 0.3962], ["O", "8f", 0.084, 0.2078, 0.6131], ["O", "8f", 0.1772, 0.4493, 0.5315], ["O", "8f", 0.1863, 0.1711, 0.8413], ["O", "8f", 0.2095, 0.453, 0.7496]], "relaxed_in": "r²SCAN", "starting_structure": "a calculated one from the Materials Project", "slab": {"atoms": 120, "thickness_A": 15.9, "surface_cell": {"a": 7.4, "b": 11.29, "gamma": 109.1}}}, "values": {"surface_energy_J_per_m2": 0.53, "ionisation_energy_eV": 6.84, "electron_affinity_eV": 1.43, "ionisation_energy_hse06_eV": 7.74, "electron_affinity_hse06_eV": 1.03, "gap_at_face_eV": 3.99, "filled_surface_states_above_valence_top_eV": 1.42, "tensile_surface_stress_averaged_over_directions_N_per_m": 0.0, "outer_atoms_move_out_from_slab_middle_A": {"B": -0.52}}, "ground_state": {"method": "r²SCAN", "program": "dft", "energy_above_hull_meV_per_atom": 8, "magnetic_order": "none"}, "notes_on_the_results": {"notes": ["The face's states suggest that broken B–O bonds are left dangling, and a face that rebonds can have a far lower energy and other band edges.", "The remaining notes are on the crystal's structure and ground state.", "The crystal's relaxation began in space group Cc with 40 atoms in the primitive cell, and ended within 0.03 Å of the higher symmetry of space group C2/c."]}, "run_times": {"this_property": ["The learned potential PET-OMat, first guess at the structure, which DFT may not use (40 atoms): 22 s on 4 vCPUs (AMD EPYC).", "The learned potential PET-OMat, screening and relaxations of candidate slabs, 4 runs: from 4.9 min (at most 128 atoms, 1 face) to 22 min (at most 128 atoms, 12 faces) on 16 vCPUs (AMD EPYC), summing to 44 min.", "r²SCAN relaxation in a fixed cell, 7 runs (6 k-points, cell with vacuum): from 27 s (80 atoms, 7 steps) to 3.3 min (200 atoms, 8 steps) on 16 vCPUs, summing to 12 min.", "r²SCAN single point, 11 runs: from 14 s (40 atoms, 40 k-points) to 87 s (80 atoms, 8 k-points, cell with vacuum) on 16 vCPUs, summing to 6.5 min.", "r²SCAN single point, 2 runs (40 atoms, 30 k-points): 32 to 55 s each on 4 vCPUs (Intel Xeon).", "r²SCAN single point with band energies, 3 runs (bands at 17 k-points, cell with vacuum): from 2.5 min (120 atoms, 6 k-points) to 6.3 min (200 atoms, 6 k-points) on 16 vCPUs (Intel Xeon), summing to 12 min.", "r²SCAN single point with band energies, 2 runs (40 atoms, bands at 1 k-point): 18 s (15 k-points) and 26 s (24 k-points) on 4 vCPUs (Intel Xeon).", "HSE06 single point with band energies (40 atoms, 15 k-points, bands at 2 k-points): 27 s on 16 vCPUs (AMD EPYC).", "HSE06 single point, 3 runs (4 k-points, cell with vacuum): from 70 s (80 atoms) to 2.1 min (120 atoms) on 16 vCPUs, summing to 5.3 min.", "Together these used 21 vCPU-hours.", "These runs were for 4 cuts of its faces together."]}}